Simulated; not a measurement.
{"formula": "Sr2Pd2Au", "space_group": "Immm", "property": "relaxed structure and formation energy", "method": {"name": "r²SCAN", "program": "dft", "known_error": "On alloys and other crystals with few anions or none in our tests, it missed measured formation enthalpies by 0.05 eV per atom and volumes by 1.5% on average. Its competing phases and elements may have used any of our builds. Put on one zero, their energies agreed within 0.13 meV per atom in nine of ten, but about one magnetic run in fifty ended in another state."}, "notes": ["A learned potential took the relaxation's first steps, and DFT finished it. No distortion of lower symmetry was looked for, except any that an order of spins or orbitals brings, so the crystal may be unstable against one.", "The values with spin–orbit coupling rest on a further run, with no atom moved. All the others leave it out.", "The hull is built from a list of measured and predicted phases of these elements, in the same method. Most of those were relaxed by a learned potential and then loosely by DFT, which in a few left the potential's cell as it was.", "In our tests the cohesive energies of 22 transition metals missed by 0.4 eV per atom on average, and a compound carries its elements' errors in proportion.", "The states at the Fermi level are averaged over about 0.1 eV.", "The formation energy is relative to fcc Sr (ferromagnetic in r²SCAN, unlike the real metal; the moments lower that metal by about 8 meV per Sr atom), fcc Pd (ferromagnetic in r²SCAN, unlike the real metal; the moments lower that metal by about 10 meV per Pd atom) and fcc Au.", "Our list of phases has no other structure of this formula, so none was compared."], "structure": {"cell": {"a": 4.693, "b": 5.738, "c": 8.94}, "sites": [["Sr", "4i", 0, 0, 0.3009], ["Pd", "4g", 0, 0.2606, 0], ["Au", "2b", 0, 0.5, 0.5]], "relaxed_in": "r²SCAN", "before_relaxation": {"source": "a calculated one from the Alexandria database", "space_group": "Immm", "cell": {"a": 4.722, "b": 5.831, "c": 8.977}, "sites": [["Sr", "4i", 0, 0, 0.3002], ["Pd", "4g", 0, 0.2631, 0], ["Au", "2b", 0, 0.5, 0.5]]}}, "values": {"formation_energy_eV_per_atom": -0.711, "energy_above_hull_meV_per_atom": 14, "cohesive_energy_eV_per_atom": 3.75, "band_gap_eV": 0.0, "states_at_fermi_level_per_eV_per_atom": 0.29, "unenhanced_sommerfeld_coefficient_mJ_per_K2_per_mol_of_atoms": 0.69, "density_g_per_cm3": 8.07, "volume_Å3_per_atom": 24.07, "magnetic_order": "none", "formation_energy_with_spin_orbit_eV_per_atom": -0.708, "band_gap_with_spin_orbit_eV": 0.0, "states_at_fermi_level_with_spin_orbit_per_eV_per_atom": 0.3, "dimensions_of_bonding": 3, "is_polar": false, "nearest_neighbours_Å": {"Pd–Pd": 2.75, "Pd–Au": 2.78, "Sr–Pd": 3.08}, "neighbours": {"Sr": "6 Pd (2 at 3.08 and 4 at 3.25 Å), 4 Au (2 at 3.38 and 2 at 3.57 Å) and 5 Sr (1 at 3.56 and 4 at 3.82 Å)", "Pd": "2 Pd at 2.75 and 2.99 Å, 2 Au at 2.78 Å and 6 Sr (2 at 3.08 and 4 at 3.25 Å)", "Au": "4 Pd at 2.78 Å and 8 Sr (4 at 3.38 and 4 at 3.57 Å) [distorted icosahedron]"}, "lowest_mixture_of_other_formulas": [{"formula": "SrPd2", "space_group": "Fd-3m", "share_of_atoms": 0.6, "formation_energy_eV_per_atom": -0.661, "structure_is_from": "the Materials Project"}, {"formula": "SrAu", "space_group": "P2_1/m", "share_of_atoms": 0.4, "formation_energy_eV_per_atom": -0.822, "structure_is_from": "the Materials Project"}], "energy_above_that_mixture_meV_per_atom": 14}, "notes_on_the_results": {"notes": ["The relaxed crystal is itself among the listed phases, one from Alexandria.", "No lower state came from starting with parallel spins."]}, "run_times": {"relaxation_and_ground_state": ["The learned potential PET-MAD, first guess at the structure, which DFT may not use (5 atoms): 14 s on 4 vCPUs (AMD EPYC).", "r²SCAN single point, 5 runs (5 atoms): from 6 s (72 k-points, spin-polarised) to 16 s (784 k-points) on 4 vCPUs (AMD EPYC), summing to 49 s.", "r²SCAN relaxation (5 atoms, 384 k-points, 5 steps): 15 s on 4 vCPUs (AMD EPYC).", "r²SCAN single point with band energies (5 atoms, 432 k-points, bands at 322 k-points): 10 s on 16 vCPUs (AMD EPYC).", "r²SCAN single point with density of states (5 atoms, 180 k-points, 1,440-point k-mesh for the density of states): 13 s on 4 vCPUs (AMD EPYC).", "r²SCAN+SOC single point with density of states (5 atoms, 180 k-points, 1,440-point k-mesh for the density of states): 20 s on 16 vCPUs (AMD EPYC).", "Together these used 14 vCPU-minutes."]}}